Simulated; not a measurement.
{"formula": "MnCo5Zn6", "space_group": "Immm", "property": "orbital make-up of the electronic states", "method": {"name": "r²SCAN, with Löwdin's projections of the states", "program": "our DFT code", "known_error": "In our tests on 61 crystals, our DFT code and VASP agreed within 0.05 eV on a centre and 1 point on a share nine times in ten, but another choice of orbitals often changes a share by 10 to 60% of itself, and typically moves a centre by 0.1 eV, or by 0.3 for an early metal's d and 0.7 for a metal's p."}, "notes": ["Our DFT code projects the states on free atoms' orbitals, made orthogonal by Löwdin's method, and our own script averages over energy, so counts and shares are approximate.", "A shell's centre is the mean energy of the middle 80% of its filled states, over all its element's atoms, and its marks are the means around their 10% and 90% points. Its count includes its share of the bonds, so a formally empty shell has one too.", "In our tests against measurement (in arXiv:1505.05245 and arXiv:2007.11150), r²SCAN put the d states of Zn and Cd 1.6 to 3.2 eV too high.", "Energies are from the Fermi level, and states are counted down to −12 eV, or −17 for Zn 3d. A shell may have gaps between its marks, so its centre is a mean and needn't be a level. Weight in a distant band can pull a mark far out, and the centre too.", "Densities of states are of both spins, and are converged to about 5%, except beside narrow peaks and in dips. Those at the Fermi level are averaged over about 0.1 eV, so beside a steep edge they take in its tail.", "The rest of the states lies in shells that aren't named, such as most elements' outer s, or in no orbital, as between the atoms. Most metals' empty p shells aren't projected on, so their neighbours' counts and shares take in part of that weight.", "The remaining notes are on the crystal's structure and ground state.", "r²SCAN puts the magnetic metals Cr, Fe and Co too low in energy beside many of their compounds, so one that has been made can seem unstable, most of all where that element is among its competing phases.", "r²SCAN can give a metal moments that are too large, or that the real one lacks, and can choose the wrong order."], "caution": "The crystal's structure or ground state is in some doubt; see the notes after the results.", "values": {"filled_shells": {"Mn 3d": {"electrons_per_atom": 5.8, "centre_eV": -2.56, "lower_mark_eV": -4.4, "upper_mark_eV": -0.9}, "Co 3d": {"electrons_per_atom": 7.9, "centre_eV": -2.51, "lower_mark_eV": -4.3, "upper_mark_eV": -0.8}, "Zn 3d": {"electrons_per_atom": 10.0, "centre_eV": -7.61, "lower_mark_eV": -8.2, "upper_mark_eV": -7.0}}, "states_at_the_fermi_level_per_eV_per_atom": 0.41, "mean_states_per_eV_per_atom_in_ranges_from_the_fermi_level": {"−1.5 to 0 eV": 0.7, "−0.3 to 0 eV": 0.47, "0 to 0.3 eV": 0.37, "0 to 1.5 eV": 0.55}, "shares_at_the_fermi_level_percent": {"Co 3d": 58, "Mn 3d": 7, "Zn 3d": 2, "the rest": 33}, "states_at_the_fermi_level_per_eV_per_atom_of_its_element": {"Mn 3d": 0.35, "Co 3d": 0.57, "Zn 3d": 0.012}}, "structure": {"cell": {"a": 3.181, "b": 7.89, "c": 11.846}, "sites": [["Mn", "2a", 0, 0, 0], ["Co", "2d", 0.5, 0, 0.5], ["Co", "4i", 0, 0, 0.3356], ["Co", "4j", 0.5, 0, 0.1735], ["Zn", "4h", 0, 0.2433, 0.5], ["Zn", "8l", 0, 0.2489, 0.1665]], "relaxed_in": "r²SCAN", "starting_structure": "a calculated one from the Alexandria database"}, "ground_state": {"method": "r²SCAN", "program": "our DFT code", "energy_above_hull_meV_per_atom": 48, "magnetic_order": "antiferromagnetic"}, "notes_on_the_results": {"notes": ["Within 1.5 eV of the Fermi level the density of states, per eV and atom and averaged over about 0.1 eV, is highest (0.99) at −0.85 eV. Within 1.5 eV of the Fermi level it is lowest (0.35) at +0.45 eV.", "The remaining notes are on the crystal's structure and ground state.", "The crystal's relaxation moved far from the starting structure."]}, "run_times": {"this_property": ["Our DFT code, r²SCAN single point with density of states (24 atoms, 165 k-points, 1,134-point k-mesh for the density of states, spin-polarised): 4.9 min on 16 vCPUs (Intel Xeon)."]}}